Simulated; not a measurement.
{"formula": "NiAu2GeO4", "space_group": "P2/m", "property": "relaxed structure and formation energy", "method": {"name": "r²SCAN+U (U = 2.4 eV on Ni)", "program": "dft", "known_error": "On oxides and halides with a U in our tests, it missed measured formation enthalpies by 0.03 eV per atom and volumes by 1% on average. Its competing phases and elements may have used one too. Put on one zero, their energies agreed within 0.13 meV per atom in nine of ten, but about one magnetic run in fifty ended in another state."}, "notes": ["A learned potential took the relaxation's first steps, and DFT finished it. No distortion of lower symmetry was looked for, except any that an order of spins or orbitals brings, so the crystal may be unstable against one.", "The values with spin–orbit coupling rest on a further run, with no atom moved and the spins started along c. All the others leave it out.", "The hull is built from a list of measured and predicted phases of these elements, in the same method. Most of those were relaxed by a learned potential and then loosely by DFT, which in a few left the potential's cell as it was.", "The energies of the metals with a U, and of O₂, F₂ and Cl₂, each have a shift that is fitted to measured formation enthalpies.", "A label such as Au1 counts that element's sites, in the structure's order.", "Our list of phases has no other structure of this formula, so none was compared.", "Its gap is called direct or indirect in the zone of the magnetic cell, which is twice as large as the crystal's primitive cell and folds its bands.", "Its two gaps alone don't show whether spin–orbit coupling has inverted the bands.", "In our tests on oxides of divalent Mn or Ni, the gap in r²SCAN with a U was mostly too narrow, by up to 1.8 eV.", "r²SCAN+U can choose the wrong magnetic order, or give one to a crystal that really has none."], "caution": "Some of these results are doubtful; see the notes after them.", "values": {"formation_energy_eV_per_atom": -1.081, "energy_above_hull_meV_per_atom": 22, "band_gap_eV": 0.18, "gap_is_direct": false, "least_direct_gap_eV": 0.32, "density_g_per_cm3": 10.26, "volume_Å3_per_atom": 11.92, "magnetic_order": "antiferromagnetic", "kind_of_order_is_decided_in_this_method": true, "net_moment_μB_per_formula_unit": 0.0, "formation_energy_with_spin_orbit_eV_per_atom": -1.076, "band_gap_with_spin_orbit_eV": 0.15, "dimensions_of_bonding": 3, "is_polar": false, "nearest_neighbours_Å": {"Ge–O": 1.86, "Ni–O": 2.05, "Au–O": 2.09}, "neighbours": {"Ni": "6 O (4 at 2.05 and 2 at 2.08 Å) [NiO₆ octahedron, angles 78 to 102°]", "Au1": "2 O at 2.09 Å (180° apart) and 6 Au (2 at 2.98 and 4 at 3.01 Å)", "Au2": "2 O at 2.09 Å (180° apart) and 6 Au (2 at 2.98 and 4 at 3.01 Å)", "Ge": "6 O (2 at 1.86 and 4 at 1.95 Å) [GeO₆ octahedron, angles 81 to 99°]", "O1": "2 Ge at 1.95 Å, 1 Ni at 2.08 Å and 1 Au at 2.09 Å", "O2": "1 Ge at 1.86 Å, 2 Ni at 2.05 Å and 1 Au at 2.09 Å"}, "shortest_distances_of_other_pairs_Å": {"Ni–Ni": 2.98, "Ge–Ge": 2.98, "Ni–Ge": 3.01, "Ni–Au": 3.48, "Au–Ge": 3.48}, "lowest_mixture_of_other_formulas": [{"formula": "Ni2GeO4", "space_group": "Fd-3m", "share_of_atoms": 0.438, "formation_energy_eV_per_atom": -1.587, "structure_is_from": "the Materials Project"}, {"formula": "Au2O3", "space_group": "Fdd2", "share_of_atoms": 0.208, "formation_energy_eV_per_atom": -0.233, "structure_is_from": "the Materials Project"}, {"formula": "GeO2", "space_group": "P4_2/mnm", "share_of_atoms": 0.188, "formation_energy_eV_per_atom": -1.917, "structure_is_from": "the Materials Project"}, {"formula": "Au", "share_of_atoms": 0.167}], "energy_above_that_mixture_meV_per_atom": 22}, "structure": {"cell": {"a": 5.226, "b": 2.977, "c": 6.428, "beta": 107.55}, "sites": [["Ni", "1a", 0, 0, 0], ["Au", "1f", 0, 0.5, 0.5], ["Au", "1g", 0.5, 0, 0.5], ["Ge", "1e", 0.5, 0.5, 0], ["O", "2m", 0.4096, 0, 0.161], ["O", "2n", 0.1369, 0.5, 0.8411]], "relaxed_in": "r²SCAN+U (U = 2.4 eV on Ni)", "before_relaxation": {"source": "a calculated one, made by putting other elements into a structure from the Materials Project or the Crystallography Open Database and relaxing it with the learned potential PET-OMat", "space_group": "P2/m", "cell": {"a": 5.273, "b": 3.026, "c": 6.459, "beta": 106.72}, "sites": [["Ni", "1a", 0, 0, 0], ["Au", "1f", 0, 0.5, 0.5], ["Au", "1g", 0.5, 0, 0.5], ["Ge", "1e", 0.5, 0.5, 0], ["O", "2m", 0.4046, 0, 0.1621], ["O", "2n", 0.1371, 0.5, 0.8409]]}}, "notes_on_the_results": {"notes": ["Through its 6 O, Ni shares edges with 2 Ni and 4 Ge. Through its 6 O, Ge shares edges with 4 Ni and 2 Ge. That count leaves out Au.", "The formation energy is relative to Ni's fitted energy, fcc Au, diamond Ge and O₂'s fitted energy.", "Occupations of the d shells' natural orbitals, out of 1 for each spin, with U = 2.4 eV on Ni: Ni, majority 1.00 × 3, 0.99 × 2 and minority 1.00, 0.99 × 2, 0.16, 0.15.", "The electrons with a U may settle in several states, and this is the lowest that a search found in this cell."]}, "run_times": {"relaxation_and_ground_state": ["r²SCAN+U single point, 15 runs: from 8 s (8 atoms, 96 k-points, spin-polarised) to 21 s (8 atoms, 288 k-points, spin-polarised, light settings) on 4 vCPUs (AMD EPYC), summing to 4.0 min.", "r²SCAN+U single point, 11 runs (spin-polarised): from 9 s (16 atoms, 140 k-points, light settings) to 48 s (32 atoms, 80 k-points, light settings) on 16 vCPUs (AMD EPYC), summing to 3.9 min.", "r²SCAN+U search for the lowest filling of the orbitals, 2 runs (spin-polarised, light settings): 11 s (16 atoms, 18 k-points) and 12 s (8 atoms, 45 k-points) on 4 vCPUs (AMD EPYC).", "r²SCAN+U relaxation, 2 runs (8 atoms, spin-polarised): 12 s (384 k-points, 2 steps) and 13 s (192 k-points, 5 steps) on 16 vCPUs (AMD EPYC).", "r²SCAN+U single point with band energies, 2 runs (16 atoms, 462 k-points, spin-polarised): 33 s (bands at 21 k-points) and 53 s (bands at 205 k-points) on 16 vCPUs (AMD EPYC).", "r²SCAN+U single point with band energies (16 atoms, 60 k-points, bands at 13 k-points, spin-polarised): 31 s on 4 vCPUs (AMD EPYC).", "r²SCAN+U+SOC single point with band energies, 2 runs (16 atoms, 60 k-points): 2.2 min (bands at 13 k-points) and 9.7 min (with a search for the band edges over many further k-points) on 16 vCPUs (AMD EPYC).", "Together these used 5.0 vCPU-hours."]}}